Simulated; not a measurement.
{"material": "amorphous SiO₂/largely crystalline HfO₂ with an oxide layer of 50% Gd and 50% Yb", "family": "dipole layers between amorphous silica and largely crystalline hafnia", "design": {"dopant": "Gd", "codopant": "Yb", "share": 50}, "added_cations_1e14_per_cm2": {"Gd": 3.63, "Yb": 3.63}, "method": "Learned potentials made this structure. NEP89 quenched the two films, and PET-MAD relaxed them, and then, with every mass set to 25 u, melted the middle of the stack at 5000 K, held it at 3200 K for 4.5 ps, cooled it to 1400 K in 9 ps and then to 100 K, and relaxed it. r²SCAN in VASP at 420 eV (PAW, Γ point, dipole correction) then relaxed it for up to 12 steps, towards 0.12 eV/Å. Atoms tagged 0 stayed where the potentials put them, and those tagged 2 moved as one body. A threshold shift is the vacuum step of a blank, which is the same stack with a layer of HfO₂, less this stack's. The learned potential is poor for open 4f shells, so it melted Y in place of Gd, and only the DFT relaxation tells the two apart. There Gd is trivalent, with its 4f electrons held in the core, so their levels are left out of the gap. The learned potential is poor for open 4f shells, so it melted Lu in place of Yb, and only the DFT relaxation tells the two apart. There Yb is trivalent, with its 4f electrons held in the core, so their levels are left out of the gap. Our DFT code has no PAW file of Eu, Gd or Yb with 4f in the core, so VASP calculated these cells. The undoped ones are our DFT code's.", "check_against_measurements": "This method missed its check: for six elements, differences between mean shifts were 0.32 V off, where 0.25 was allowed and predicting no change gives 0.44. That supports a large change's direction, and not its size. The other quantities are unchecked. Measured with Gd alone, in other stacks: about −0.35 V from a cap of unknown dose, though +0.11 V without the gate's silicon overlayer (Caraveo-Frescas et al., Applied Physics Letters, 2012). No measured shift was compared for Yb.", "limits": "There is no silicon channel, gate metal or fixed charge, and the layer was put at the interface by hand. The potentials have no explicit long-range electrostatics. PET-MAD's energies favour large dipoles more than r²SCAN's do, so it probably exaggerates differences between layers. The slab's free faces can set its gap. The melt's height is fixed by an assumed volume for each oxide, which the added thickness mostly repeats.", "note": "This is one small glass. Its step scatters from glass to glass by 0.6 to 1.2 V, depending on the layer, so only the mean of many is a prediction. A state's shares are of its weight inside VASP's PAW spheres, and another division would give other shares.", "zero_of_the_shifts": "The blank only adds HfO₂ to HfO₂, which should shift nothing, yet its vacuum step lies 0.26 ± 0.05 V from that of the stack with no layer, for an unknown cause. So the zero of these shifts is unsure by about that much, and those from the blank were mostly more negative than the measured ones.", "threshold_shift_of_all_cells_V": {"mean": -0.424, "standard_error": 0.083, "cells": 128, "mean_from_the_stack_with_no_layer": -0.159}, "r2SCAN": {"vacuum_step_hafnia_less_silica_eV": -1.912, "slab_gap_eV": 3.722, "highest_filled_state_shares": {"O": 0.94, "Si": 0.01, "Hf": 0.0, "Gd": 0.01, "Yb": 0.04}, "lowest_empty_state_shares": {"O": 0.14, "Si": 0.0, "Hf": 0.86, "Gd": 0.0, "Yb": 0.0}, "threshold_shift_V": 1.116, "largest_force_left_eV_per_angstrom": 0.19, "dopants": {"Gd": {"effective_coordination_number": 5.1, "oxygen_bond_angstrom": 2.296, "share_of_its_oxygens_on_Si": 0.39, "share_of_its_oxygens_on_Hf": 0.5}, "Yb": {"effective_coordination_number": 4.47, "oxygen_bond_angstrom": 2.135, "share_of_its_oxygens_on_Si": 0.58, "share_of_its_oxygens_on_Hf": 0.37}}, "Si_O_Si_bridges": 41, "oxygens_on_one_Si": 14, "O_O_bonds": 0}, "structure_from_the_learned_potentials": {"cell_angstrom": [10.5, 10.5, 29.0], "elements": "O Si O O Si O O O Si O O O Si Si O O Si O O Si Si Si O O O O O O O Si Si O O Si O Si Si O Si O O O O O O O Si O O Si O Si O Si O Si O O O Si O O O Si O O Si Si O O O O O O Hf O O Hf O Hf O Hf O O Hf O O O O O O Hf O O Hf Hf O O Hf O Hf O O O O O O Hf Hf Hf O Hf O Hf Hf O Hf O O O O Hf O O O Hf Hf O O Hf O O O Hf O O Hf O O O Hf O O O O Gd O Gd O O O O Yb Gd O Yb Yb Gd O O O Yb O O", "tags": "11101001111001111000000001101101110011010000100011111010011010010000101122212222121121212211212111112211211111222112112211221221122212111222122111111111111111111111", "positions_angstrom": [[8.903, 0.728, 12.328], [8.632, 1.937, 11.318], [6.002, 6.193, 8.998], [5.727, 4.44, 7.227], [8.814, 7.495, 11.943], [9.86, 3.636, 5.827], [4.069, 10.345, 7.565], [7.956, 7.796, 10.563], [8.185, 4.533, 12.824], [6.894, 3.808, 9.543], [5.566, 1.969, 16.219], [3.89, 1.062, 5.223], [5.192, 7.603, 6.011], [5.037, 4.467, 12.265], [1.133, 5.884, 10.499], [3.187, 5.85, 9.032], [1.724, 6.596, 9.142], [2.062, 2.992, 5.576], [9.553, 6.292, 5.985], [6.739, 4.906, 8.384], [4.602, 10.347, 6.02], [10.162, 10.208, 6.453], [0.714, 2.523, 7.763], [4.682, 3.587, 5.139], [3.867, 2.398, 7.482], [8.655, 5.932, 12.175], [2.04, 2.766, 11.881], [0.279, 1.008, 5.655], [9.105, 2.068, 9.704], [8.549, 8.695, 9.302], [3.622, 2.554, 5.862], [1.704, 8.182, 9.37], [3.267, 2.252, 15.227], [4.619, 1.269, 15.075], [6.201, 0.14, 6.188], [4.479, 6.776, 8.855], [4.296, 7.494, 11.575], [0.875, 1.159, 10.003], [4.22, 1.172, 8.507], [3.332, 1.257, 9.832], [7.399, 4.626, 5.251], [4.439, 8.884, 5.313], [8.222, 4.952, 7.698], [5.248, 6.187, 5.216], [5.679, 1.521, 9.092], [1.017, 6.368, 7.692], [5.783, 4.693, 5.634], [9.318, 7.638, 8.32], [2.651, 7.575, 12.001], [1.277, 6.545, 11.989], [2.211, 0.156, 11.856], [2.182, 1.515, 10.945], [8.968, 3.374, 11.99], [8.778, 4.847, 6.151], [6.972, 1.77, 11.242], [7.301, 9.563, 6.69], [8.658, 9.953, 5.912], [0.016, 7.697, 11.926], [5.015, 8.616, 12.506], [10.303, 7.266, 7.076], [4.839, 3.364, 11.042], [10.142, 0.188, 8.007], [4.367, 7.405, 7.381], [6.031, 2.631, 10.226], [7.586, 9.566, 8.293], [0.325, 8.695, 6.422], [10.347, 1.604, 8.774], [0.586, 2.57, 6.148], [6.595, 4.346, 12.652], [6.732, 8.081, 6.288], [9.429, 9.687, 10.163], [4.45, 7.922, 10.021], [8.774, 9.48, 21.847], [5.275, 6.757, 22.046], [1.776, 8.231, 23.432], [8.861, 5.403, 18.006], [3.517, 1.835, 23.856], [0.022, 0.395, 22.326], [5.268, 4.228, 21.849], [0.022, 5.644, 22.333], [5.502, 7.828, 18.537], [5.277, 8.23, 23.436], [3.578, 5.07, 20.067], [6.961, 9.883, 15.075], [7.023, 0.393, 22.333], [10.429, 3.0, 19.331], [7.021, 1.833, 23.861], [7.117, 2.768, 19.838], [0.025, 9.526, 23.799], [1.773, 6.756, 22.044], [10.366, 5.412, 20.207], [8.744, 3.964, 19.608], [1.771, 1.507, 22.04], [5.572, 10.386, 17.995], [8.769, 2.98, 23.437], [3.648, 6.521, 18.122], [3.581, 0.244, 20.229], [5.486, 5.324, 18.143], [3.727, 3.156, 17.017], [8.422, 7.864, 19.013], [1.769, 2.979, 23.433], [7.028, 9.526, 23.809], [2.257, 2.888, 18.311], [3.258, 8.226, 19.531], [3.524, 7.087, 23.856], [8.542, 0.397, 18.162], [3.378, 7.909, 16.734], [5.468, 4.139, 19.787], [1.863, 9.698, 19.708], [6.8, 1.585, 18.094], [0.021, 1.832, 23.857], [3.523, 5.644, 22.331], [8.774, 6.757, 22.045], [1.492, 8.952, 16.281], [1.595, 4.211, 19.654], [8.772, 1.51, 22.044], [10.337, 6.824, 18.574], [0.072, 7.519, 16.694], [3.527, 9.529, 23.807], [0.026, 7.084, 23.86], [10.327, 10.148, 16.07], [8.891, 9.707, 19.715], [5.28, 9.478, 21.851], [5.273, 1.506, 22.047], [7.108, 5.417, 20.149], [8.776, 8.23, 23.434], [7.022, 5.642, 22.334], [1.653, 5.892, 18.48], [0.409, 2.978, 15.954], [3.522, 0.393, 22.33], [7.012, 4.275, 23.81], [1.779, 9.478, 21.846], [1.783, 10.351, 17.828], [5.269, 2.981, 23.435], [6.96, 10.388, 20.214], [0.063, 0.314, 20.206], [5.073, 9.465, 19.718], [8.763, 4.23, 21.852], [7.026, 7.083, 23.861], [1.769, 4.228, 21.85], [7.081, 6.613, 18.18], [0.014, 4.275, 23.806], [3.518, 4.278, 23.807], [1.68, 8.874, 14.396], [4.019, 10.279, 15.487], [3.32, 9.702, 13.412], [3.428, 5.014, 16.73], [6.933, 10.294, 12.916], [8.242, 2.922, 17.514], [7.205, 7.472, 16.418], [0.273, 8.422, 19.583], [4.976, 2.648, 18.581], [2.112, 3.672, 13.745], [0.144, 1.434, 17.469], [8.319, 8.432, 13.163], [0.839, 9.42, 10.732], [5.464, 8.961, 16.433], [8.781, 8.747, 15.378], [4.812, 5.989, 11.705], [1.259, 5.529, 13.188], [4.043, 4.237, 13.467], [9.286, 4.163, 16.165], [8.52, 4.544, 14.376], [5.058, 0.971, 13.548]]}, "structure_after_r2SCAN": {"cell_angstrom": [10.5, 10.5, 29.0], "elements": "O Si O O Si O O O Si O O O Si Si O O Si O O Si Si Si O O O O O O O Si Si O O Si O Si Si O Si O O O O O O O Si O O Si O Si O Si O Si O O O Si O O O Si O O Si Si O O O O O O Hf O O Hf O Hf O Hf O O Hf O O O O O O Hf O O Hf Hf O O Hf O Hf O O O O O O Hf Hf Hf O Hf O Hf Hf O Hf O O O O Hf O O O Hf Hf O O Hf O O O Hf O O Hf O O O Hf O O O O Gd O Gd O O O O Yb Gd O Yb Yb Gd O O O Yb O O", "tags": "11101001111001111000000001101101110011010000100011111010011010010000101122212222121121212211212111112211211111222112112211221221122212111222122111111111111111111111", "positions_angstrom": [[9.026, 0.718, 12.306], [8.69, 1.924, 11.306], [6.014, 6.207, 8.979], [5.727, 4.44, 7.227], [8.833, 7.409, 11.854], [9.86, 3.636, 5.827], [4.069, 10.345, 7.565], [7.929, 7.784, 10.528], [8.175, 4.506, 12.821], [6.871, 3.802, 9.55], [5.815, 1.919, 16.025], [3.89, 1.062, 5.223], [5.192, 7.603, 6.011], [5.043, 4.356, 12.314], [1.17, 5.731, 10.469], [3.213, 5.808, 9.001], [1.737, 6.515, 9.138], [2.062, 2.992, 5.576], [9.553, 6.292, 5.985], [6.739, 4.906, 8.384], [4.602, 10.347, 6.02], [10.162, 10.208, 6.453], [0.714, 2.523, 7.763], [4.682, 3.587, 5.139], [3.867, 2.398, 7.482], [8.562, 5.865, 12.055], [2.03, 2.673, 11.935], [0.279, 1.008, 5.655], [9.125, 2.1, 9.699], [8.538, 8.689, 9.286], [3.622, 2.554, 5.862], [1.707, 8.092, 9.423], [3.441, 2.12, 15.174], [4.803, 1.185, 14.959], [6.201, 0.14, 6.188], [4.479, 6.776, 8.855], [4.328, 7.348, 11.59], [0.873, 1.133, 9.998], [4.22, 1.172, 8.507], [3.33, 1.262, 9.825], [7.399, 4.626, 5.251], [4.439, 8.884, 5.313], [8.222, 4.952, 7.698], [5.248, 6.187, 5.216], [5.69, 1.49, 9.085], [1.017, 6.368, 7.692], [5.783, 4.693, 5.634], [9.318, 7.638, 8.32], [2.684, 7.404, 12.001], [1.293, 6.417, 11.949], [2.236, 0.074, 11.804], [2.183, 1.466, 10.944], [8.974, 3.346, 12.017], [8.778, 4.847, 6.151], [7.044, 1.71, 11.204], [7.301, 9.563, 6.69], [8.658, 9.953, 5.912], [0.032, 7.573, 11.828], [5.078, 8.439, 12.533], [10.303, 7.266, 7.076], [4.881, 3.239, 11.108], [10.142, 0.188, 8.007], [4.367, 7.405, 7.381], [6.066, 2.582, 10.226], [7.586, 9.566, 8.293], [0.325, 8.695, 6.422], [10.347, 1.604, 8.774], [0.586, 2.57, 6.148], [6.591, 4.24, 12.771], [6.732, 8.081, 6.288], [9.421, 9.662, 10.167], [4.446, 7.871, 10.057], [9.088, 9.348, 21.721], [5.589, 6.625, 21.921], [2.09, 8.099, 23.306], [9.113, 5.306, 17.945], [3.831, 1.704, 23.73], [0.335, 0.263, 22.2], [5.582, 4.096, 21.724], [0.336, 5.512, 22.207], [5.793, 7.786, 18.435], [5.591, 8.098, 23.311], [3.884, 4.973, 19.96], [7.201, 9.85, 15.021], [7.337, 0.261, 22.208], [10.714, 2.976, 19.15], [7.334, 1.701, 23.735], [7.466, 2.728, 19.523], [0.339, 9.394, 23.674], [2.087, 6.625, 21.918], [10.682, 5.34, 20.116], [9.068, 3.926, 19.566], [2.085, 1.375, 21.914], [5.918, 10.35, 17.878], [9.083, 2.848, 23.311], [3.93, 6.465, 18.027], [3.895, 0.175, 20.12], [5.788, 5.29, 18.061], [4.0, 3.088, 16.88], [8.723, 7.775, 18.953], [2.083, 2.847, 23.308], [7.342, 9.395, 23.684], [2.55, 2.833, 18.188], [3.546, 8.187, 19.395], [3.838, 6.955, 23.73], [8.793, 0.332, 18.062], [3.621, 7.828, 16.646], [5.774, 4.055, 19.641], [2.174, 9.66, 19.577], [7.12, 1.579, 17.77], [0.335, 1.7, 23.731], [3.836, 5.512, 22.205], [9.088, 6.625, 21.92], [1.712, 8.824, 16.246], [1.914, 4.144, 19.522], [9.086, 1.378, 21.918], [10.606, 6.747, 18.498], [0.306, 7.369, 16.615], [3.841, 9.397, 23.682], [0.34, 6.952, 23.735], [10.564, 10.049, 16.018], [9.189, 9.642, 19.588], [5.594, 9.346, 21.725], [5.587, 1.374, 21.921], [7.402, 5.324, 20.066], [9.09, 8.099, 23.308], [7.336, 5.51, 22.209], [1.94, 5.837, 18.399], [0.735, 3.019, 15.638], [3.836, 0.261, 22.204], [7.326, 4.143, 23.685], [2.093, 9.346, 21.721], [2.055, 10.291, 17.706], [5.583, 2.849, 23.31], [7.28, 10.242, 20.149], [0.358, 0.228, 20.109], [5.405, 9.434, 19.588], [9.077, 4.098, 21.727], [7.34, 6.951, 23.736], [2.083, 4.096, 21.724], [7.362, 6.564, 18.098], [0.328, 4.143, 23.681], [3.832, 4.146, 23.682], [1.812, 8.776, 14.37], [4.268, 10.188, 15.416], [3.436, 9.646, 13.334], [3.712, 4.948, 16.676], [7.073, 10.216, 12.818], [8.623, 2.741, 17.087], [7.478, 7.412, 16.352], [0.592, 8.389, 19.37], [5.295, 2.609, 18.391], [2.064, 3.579, 13.812], [0.38, 1.4, 17.248], [8.425, 8.364, 13.088], [0.84, 9.379, 10.71], [5.725, 8.901, 16.33], [9.025, 8.644, 15.241], [4.86, 5.849, 11.669], [1.195, 5.435, 13.181], [4.008, 4.18, 13.491], [9.61, 4.223, 16.002], [8.615, 4.64, 14.345], [5.188, 0.895, 13.42]]}, "run_times": ["melt and quench of 2 cells with the learned potential PET-MAD, 64 runs (164 atoms): 2,868 to 4,470 s each on 4 vCPUs (AMD EPYC, Intel Xeon).", "r²SCAN relaxation in VASP, 128 runs (164 atoms): 917 to 5,126 s each on 16 vCPUs (AMD EPYC, Intel Xeon).", "HSE06 single point in VASP, 4 runs (164 atoms): 1,371 to 2,022 s each on 16 vCPUs (AMD EPYC, Intel Xeon)."]}